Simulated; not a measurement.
{"formula": "CrHfN", "space_group": "P4/nmm", "property": "magnetic moments under pressure", "method": {"name": "r²SCAN, from cells of slightly less and more volume with the shape and atoms relaxed, at 0 K", "program": "dft", "known_error": "In our tests of r²SCAN on three strongly magnetic metals, the net moment's fall with pressure was within 12% of the measured one in two of them, but three times too small in YFe₂, and in 29 crystals whose d ln m/d ln V was 1 or more, another meta-GGA found no magnetic order in half, and typically differed by a factor of two in the rest."}, "notes": ["r²SCAN can give V, Cr or Mn moments that are too large, or that the real metal lacks, and may then make it far too soft. In one test, on ten metals in which a third or more of the atoms were of those elements and had at least 1 μB, three bulk moduli were 24 to 43% below the measured ones, and the rest within 18%.", "The values leave out spin–orbit coupling.", "The remaining notes are on the crystal's structure and ground state.", "r²SCAN can give a metal moments that are too large, or that the real one lacks, and can choose the wrong order.", "r²SCAN puts the magnetic metals Cr, Fe and Co too low in energy beside many of their compounds, so this crystal's energy above the hull may be too high."], "caution": "Some of these results are doubtful; see the notes after them.", "structure": {"origin_choice": 2, "cell": {"a": 3.132, "c": 7.457}, "sites": [["Cr", "2c", 0.25, 0.25, 0.0814], ["Hf", "2c", 0.25, 0.25, 0.6646], ["N", "2c", 0.25, 0.25, 0.3613]], "relaxed_in": "r²SCAN", "starting_structure": "a calculated one from the Alexandria database"}, "values": {"log_moment_slope_with_log_volume": 2.87, "hydrostatic_bulk_modulus_GPa": 199}, "ground_state": {"method": "r²SCAN", "program": "dft", "energy_above_hull_meV_per_atom": 68, "magnetic_order": "antiferromagnetic"}, "notes_on_the_results": {"notes": ["With 2% less and more volume (steps of 0.02 in ln V), and the shape and atoms relaxed, in the same magnetic order, the pressure changes by +4.25 and −3.70 GPa, which is a bulk modulus of 199 GPa. Each 1% of volume changes a by 0.32% and c by 0.37%.", "The integral of the spin density's size, which is 0.81 μB per atom, changes by −5.29% when squeezed and by +6.17% when stretched, so d ln m/d ln V is 2.87.", "Its elastic constants didn't settle whether the structure is mechanically stable, and these results are for it with its symmetry kept."]}, "run_times": {"this_property": ["r²SCAN relaxation in a fixed cell, 7 runs (12 atoms, 676 k-points, spin-polarised): from 19 s to 85 s (both of those: 3 steps) on 16 vCPUs, summing to 4.1 min."]}}